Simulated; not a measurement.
{"formula": "CuSb", "space_group": "P6_3/mmc", "property": "Bader charges", "method": {"name": "r²SCAN, with Bader's analysis of the density", "program": "our DFT code", "known_error": "In our tests on over 100 crystals, our DFT code's and VASP's mean charges of an element differed by 0.01 e in the median, and by about 0.3 e at most, in perchlorates, where our DFT code's match a calculation with all the electrons."}, "notes": ["A Bader charge is not an oxidation state: in a salt it's usually smaller, and in an alloy it also counts how the atoms share the space.", "Our own script averages the atoms' charges, and gives any maximum of the density on a bond between two like atoms of a non-metal or metalloid to those atoms.", "Electrons between the atoms, as in an electride, count as an atom's unless the density has a maximum there.", "The values leave out spin–orbit coupling."], "structure": {"cell": {"a": 4.18, "c": 5.093}, "sites": [["Cu", "2a", 0, 0, 0], ["Sb", "2c", "1/3", "2/3", 0.25]], "relaxed_in": "r²SCAN", "starting_structure": "a calculated one from the Alexandria database"}, "values": {"mean_charges_e": {"Cu": -0.04, "Sb": 0.04}, "mean_basin_volumes_Å3": {"Cu": 13.6, "Sb": 24.9}}, "ground_state": {"method": "r²SCAN", "program": "our DFT code", "energy_above_hull_meV_per_atom": 40, "magnetic_order": "none"}, "run_times": {"this_property": ["Our DFT code, r²SCAN single point with Bader charges (4 atoms, 3,328 k-points): 16 s on 4 vCPUs (AMD EPYC)."]}}